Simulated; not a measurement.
{"formula": "Cs2ZrBi2", "space_group": "Ibam", "property": "relaxed structure and formation energy", "method": {"name": "r²SCAN+rVV10", "program": "our DFT code"}, "notes": ["A learned potential took the relaxation's first steps, and DFT finished it. No distortion of lower symmetry was looked for, except any that an order of spins or orbitals brings, so the crystal may be unstable against one.", "The values with spin–orbit coupling rest on a further run, with no atom moved. All the others leave it out. In our tests on six compounds, our DFT code and VASP differed by 0.01 eV per atom on average in the coupling's effect on the formation energy.", "The hull is built from a list of measured and predicted phases of these elements, in the same method. Most of those were relaxed by a learned potential and then loosely by DFT, which in a few left the potential's cell as it was.", "In our tests the cohesive energies of 22 transition metals missed by 0.4 eV per atom on average, and a compound carries its elements' errors in proportion.", "Without spin–orbit coupling, which lowers free atoms of Tl, Pb, Bi and Po, the cohesive energy is too high.", "Our list of phases has no other structure of this formula, so none was compared.", "Its two gaps alone don't show whether spin–orbit coupling has inverted the bands.", "Without spin–orbit coupling, the gap in r²SCAN+rVV10 of a compound of Pb, Bi or Po can be far wider than the real one, as it is in PbTe and Bi₂Te₃."], "caution": "Some of these results are doubtful; see the notes after them.", "values": {"formation_energy_eV_per_atom": -0.524, "energy_above_hull_meV_per_atom": 17, "cohesive_energy_eV_per_atom": 3.05, "band_gap_eV": 0.43, "gap_is_direct": false, "least_direct_gap_eV": 0.52, "density_g_per_cm3": 5.31, "volume_Å3_per_atom": 48.49, "magnetic_order": "none", "formation_energy_with_spin_orbit_eV_per_atom": -0.512, "band_gap_with_spin_orbit_eV": 0.35, "least_direct_gap_with_spin_orbit_eV": 0.42, "dimensions_of_bonding": 3, "is_polar": false, "nearest_neighbours_Å": {"Zr–Bi": 2.89, "Cs–Bi": 3.9}, "neighbours": {"Cs": "6 Bi at 3.90 to 4.49 Å, 2 Zr at 4.18 Å and 2 Cs at 4.49 Å", "Zr": "4 Bi at 2.89 Å, 2 Zr at 3.72 Å and 4 Cs at 4.18 Å", "Bi": "2 Zr at 2.89 Å (80° apart), 6 Cs at 3.90 to 4.49 Å and 1 Bi at 4.42 Å"}, "lowest_mixture_of_other_formulas": [{"formula": "Cs2Bi", "space_group": "Pnma", "share_of_atoms": 0.6, "formation_energy_eV_per_atom": -0.561, "structure_is_by_analogy": true}, {"formula": "ZrBi", "space_group": "Cmcm", "share_of_atoms": 0.4, "formation_energy_eV_per_atom": -0.51, "structure_is_from": "the Materials Project"}], "energy_above_that_mixture_meV_per_atom": 17}, "structure": {"cell": {"a": 8.314, "b": 15.693, "c": 7.432}, "sites": [["Cs", "8j", 0.1517, 0.3493, 0], ["Zr", "4a", 0, 0, 0.25], ["Bi", "8j", 0.1839, 0.1016, 0]], "relaxed_in": "r²SCAN+rVV10", "before_relaxation": {"source": "a calculated one from the Alexandria database", "space_group": "Ibam", "cell": {"a": 8.452, "b": 16.041, "c": 7.508}, "sites": [["Cs", "8j", 0.1577, 0.3501, 0], ["Zr", "4a", 0, 0, 0.25], ["Bi", "8j", 0.1809, 0.1014, 0]]}}, "notes_on_the_results": {"notes": ["With a gap as narrow as this crystal's, r²SCAN+rVV10 can put the wrong valley lowest, as it does in Ge.", "The formation energy is relative to bcc Cs, ω-Zr (lower in r²SCAN+rVV10 than its usual form) and rhombohedral Bi.", "The relaxed crystal is itself among the listed phases, one from Alexandria.", "No moments survive from a start with parallel spins.", "The band gap is indirect, from the zone-boundary point k = (0, 1, 0) to a point near k = (0.56, 0, 0). The least direct gap lies at a point near k = (0.24, 1, 0). Here k is in the reciprocal axes of the conventional cell."], "on_the_method": {"known_error": "On compounds with a large volume per atom in our tests, it missed measured formation enthalpies by 0.06 eV per atom and volumes by 1.7% on average. Its competing phases and elements may have used any of our builds. Put on one zero, their energies agreed within 0.13 meV per atom in nine of ten, but about one magnetic run in fifty ended in another state."}}, "run_times": {"relaxation_and_ground_state": ["The learned potential PET-MAD, first guess at the structure, which DFT may not use (10 atoms): 12 s on 4 vCPUs (Intel Xeon).", "Our DFT code, r²SCAN+rVV10 single point, 3 runs (10 atoms): from 22 s (3×3×3 k-mesh, spin-polarised) to 28 s (128 k-points) on 4 vCPUs (Intel Xeon), summing to 73 s.", "Our DFT code, r²SCAN+rVV10 relaxation, 2 runs (10 atoms): 8 s (75 k-points, 2 steps) and 17 s (48 k-points, 6 steps) on 16 vCPUs.", "Our DFT code, r²SCAN+rVV10 single point with band energies (10 atoms, 48 k-points, bands at 63 k-points): 8 s on 16 vCPUs (AMD EPYC).", "Our DFT code, r²SCAN+rVV10 single point with band energies (10 atoms, 48 k-points, bands at 18 k-points): 25 s on 4 vCPUs (Intel Xeon).", "Our DFT code, r²SCAN+rVV10+SOC single point with band energies, 2 runs (10 atoms, 32 k-points): 10 s (bands at 12 k-points) and 16 s (with a search for the band edges over many further k-points) on 16 vCPUs (AMD EPYC).", "Together these used 23 vCPU-minutes."]}}